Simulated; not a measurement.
{"formula": "SiO2", "space_group": "Ima2", "property": "electric field gradients and quadrupole couplings", "method": {"name": "r²SCAN", "program": "dft", "known_error": "In our tests on 74 crystals, 83 quadrupole couplings of various elements lay typically 10% from the measured ones, and within 25% four times in five, though small ones can be far off."}, "notes": ["The gradients are for atoms at rest. Vzz is the tensor's principal value of largest size. A coupling is the size of eQVzz/h, for the isotope's tabulated quadrupole moment Q (Stone, IAEA, INDC(NDS)-0833, 2021). A site's number counts its element's sites in the structure's order.", "The remaining notes are on the crystal's structure and ground state.", "The gap in r²SCAN is typically 20 to 30% too narrow, by our tests."], "caution": "The crystal's structure or ground state is in some doubt; see the notes after the results.", "values": {"sites": {"Si": {"Vzz_1e21_V_per_m2": 0.61, "asymmetry": 0.55}, "O1": {"Vzz_1e21_V_per_m2": 9.83, "asymmetry": 0.09, "Vzz_axis": "towards a neighbouring Si", "isotope": "17O", "quadrupole_coupling_size_MHz": 6.09, "highest_NQR_line_MHz": 1.82}, "O2": {"Vzz_1e21_V_per_m2": 9.19, "asymmetry": 0.14, "Vzz_axis": "along a", "isotope": "17O", "quadrupole_coupling_size_MHz": 5.69, "highest_NQR_line_MHz": 1.7}, "O3": {"Vzz_1e21_V_per_m2": 9.06, "asymmetry": 0.2, "Vzz_axis": "at 18° to its shortest bond (to Si)", "isotope": "17O", "quadrupole_coupling_size_MHz": 5.61, "highest_NQR_line_MHz": 1.67}}}, "structure": {"cell": {"a": 9.828, "b": 8.548, "c": 5.101}, "sites": [["Si", "8c", 0.0918, 0.1503, 0], ["O", "4a", 0, 0, 0.0624], ["O", "4b", 0.25, 0.1011, 0.0232], ["O", "8c", 0.0583, 0.213, 0.7089]], "relaxed_in": "r²SCAN", "starting_structure": "a calculated one from the Alexandria database"}, "ground_state": {"method": "r²SCAN", "program": "dft", "energy_above_hull_meV_per_atom": 17, "magnetic_order": "none"}, "notes_on_the_results": {"notes": ["By Löwdin's projections, O1's p orbital along the axis of Vzz holds 1.59 electrons, and the two across it 1.82 each on average; O2's p orbital along the axis of Vzz holds 1.60 electrons, and the two across it 1.82 each on average; O3's p orbital along the axis of Vzz holds 1.59 electrons, and the two across it 1.82 each on average. These counts move charge from anions to cations, so they compare only between sites with like neighbours, and to about 0.03 electron. In our tests such counts followed large changes of a gradient, but not always those of about 10%.", "The remaining notes are on the crystal's structure and ground state.", "The crystal lies 17 meV per atom above another structure of this formula, a measured one (COD 9005017) in space group P3_221."]}, "run_times": {"this_property": ["r²SCAN single point with electric field gradients (12 atoms, 180 k-points): 19 s on 4 vCPUs (Intel Xeon).", "r²SCAN single point (12 atoms, 180 k-points): 26 s on 4 vCPUs (Intel Xeon).", "Together these used 3.0 vCPU-minutes."]}}